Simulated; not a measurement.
{"formula": "Cr4SnTe8", "space_group": "R-3m", "property": "Bader charges", "method": {"name": "r²SCAN+rVV10, with Bader's analysis of the density", "program": "our DFT code", "known_error": "In our tests on over 100 crystals, our DFT code's and VASP's mean charges of an element differed by 0.01 e in the median, and by about 0.3 e at most, in perchlorates, where our DFT code's match a calculation with all the electrons."}, "notes": ["Sites are numbered by element in the order of the structure's list, and are given only where an element's atoms differ by 0.05 e or more.", "A Bader charge is not an oxidation state: in a salt it's usually smaller, and in an alloy it also counts how the atoms share the space.", "Our own script averages the atoms' charges, and gives any maximum of the density on a bond between two like atoms of a non-metal or metalloid to those atoms.", "Electrons between the atoms, as in an electride, count as an atom's unless the density has a maximum there.", "The values leave out spin–orbit coupling.", "The remaining notes are on the crystal's structure and ground state.", "r²SCAN+rVV10 can give a metal moments that are too large, or that the real one lacks, and can choose the wrong order."], "structure": {"cell": {"a": 7.747, "c": 21.558}, "sites": [["Cr", "3a", 0, 0, 0], ["Cr", "9e", 0.5, 0, 0], ["Sn", "3b", 0, 0, 0.5], ["Te", "6c", 0, 0, 0.259], ["Te", "18h", 0.1671, 0.8329, 0.5947]], "relaxed_in": "r²SCAN+rVV10", "starting_structure": "a calculated one from the Alexandria database"}, "values": {"mean_charges_e": {"Cr": 0.97, "Sn": 0.84, "Te": -0.59}, "charges_of_unlike_sites_e": {"Te1": -0.55, "Te2": -0.6}, "mean_basin_volumes_Å3": {"Cr": 12.1, "Sn": 23.7, "Te": 37.7}}, "ground_state": {"method": "r²SCAN+rVV10", "program": "our DFT code", "energy_above_hull_meV_per_atom": 56, "magnetic_order": "ferromagnetic"}, "run_times": {"this_property": ["Our DFT code, r²SCAN+rVV10 single point with Bader charges (13 atoms, 400 k-points, spin-polarised): 57 s on 16 vCPUs (AMD EPYC)."]}}